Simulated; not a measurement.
{"formula": "Zn2WO4", "space_group": "C2/c", "property": "point defect", "of": {"defect": "Li on Zn's site"}, "method": {"name": "r²SCAN supercell at one k-point, searched from several starting structures in PBEsol, relaxed in VASP, given its energies by single points in our DFT code, corrected for its size, and set against HSE06's band edges", "program": "VASP 6.6.1 for the supercells' structures, with our DFT code for their energies, our DFT code for the band edges and the permittivity, and pydefect 0.10.1 for the correction", "known_error": "Twenty-four acceptors' levels were 0.26 eV from measured ones on average, and mostly too deep; formation energies were 0.5 eV off for Schottky and Frenkel pairs, nearly all in halides, and a like calculation of neutral oxygen vacancies was 0.8 eV off. All those tests but the oxygen vacancies' had VASP's energies for the supercells, and not our DFT code's. The cells weren't relaxed again in our DFT code, which would usually change the energies only slightly. A capture's relaxation and emission peak are more sensitive to that."}, "notes": ["Charges from +1 to −1 were calculated, in a supercell of 70 atoms whose images lie 10.2 Å apart. There, at one mean-value k-point, away from Γ, VASP relaxed ten defect structures with PBEsol, and then, with r²SCAN, the best at each charge that the defect held. A relaxation stops, often at its first step in the second functional, once it is predicted to gain under 4 meV more in the first or 8 meV in the second, and that gain is counted. One that runs out of steps may have up to 50 meV left. The size correction (after Kumagai and Oba) uses a static permittivity of 13 to 31 by axis.", "This Li has no valence electron left to give once the defect's charge is −1, so at +1 the further holes are on the host's atoms. Only the nearest neighbours are listed, so longer bonds may be left out.", "The remaining notes are on the crystal's structure and ground state.", "The gap in r²SCAN is typically 20 to 30% too narrow, by our tests."], "caution": "Some of these results are doubtful; see the notes after them.", "values": {"host_band_gap_eV": 1.87, "stable_charges": [1, -1], "transition_levels": [{"charges": "+1/-1", "above_valence_band_eV": 0.94, "below_conduction_band_eV": 0.93}], "formation_energy_with_fermi_level_at_valence_band_top_eV": {"+1": -0.1, "0": 0.98, "-1": 1.77}, "formation_energy_with_fermi_level_in_mid_gap_eV": 0.84, "growth_for_these_energies": {"favours_the_defect": "most", "chemical_potentials_from_elements_at_0_K_eV": {"Li": -2.06, "Zn": -0.07}, "in_equilibrium_with": ["the phases into which the crystal would decompose, in its place", "solid ZnO from the Materials Project", "solid Zn₂W₃O₈ from our own calculations", "solid Li₂WO₄ from the Materials Project"]}, "capture_of_a_carrier": {"charge_before": 0, "captures": "electron", "zero_phonon_line_eV": 1.08, "relaxation_energy_eV": null, "mean_phonon_energy_meV": null, "huang_rhys_factor": null, "classical_barrier_to_nonradiative_capture_eV": null, "emission_peak_if_radiative_eV": null, "emission_width_at_300_K_eV": null}}, "structure": {"cell": {"a": 7.924, "b": 10.906, "c": 4.787, "beta": 115.23}, "sites": [["Zn", "8f", 0.1433, 0.1192, 0.4662], ["W", "4e", 0, 0.6029, 0.25], ["O", "8f", 0.1522, 0.4502, 0.1577], ["O", "8f", 0.1512, 0.2948, 0.676]], "relaxed_in": "r²SCAN", "starting_structure": "a calculated one from the Open Quantum Materials Database"}, "ground_state": {"method": "r²SCAN", "program": "our DFT code", "energy_above_hull_meV_per_atom": 92, "magnetic_order": "none"}, "notes_on_the_results": {"notes": ["Aligned by the mean electrostatic potential, HSE06's valence-band top lies 0.14 eV below r²SCAN's, and its conduction-band bottom 0.36 eV above r²SCAN's, whose gap is 1.37 eV with the supercell's settings. These values leave out spin–orbit coupling, which narrows the ground state's gap by 0.05 eV. Unless it is said below, a deep level stays put while those edges move, so its depth changes by that edge's shift.", "The formation energies and levels are from single points in our DFT code with r²SCAN, at the same k-point, on the structures that VASP relaxed: the perfect cell's and the defect's at charges of +1, 0 and −1. The elements' energies are our DFT code's too, as the chemical potentials are. The structures, the spins, the orbitals that decide which states count and the relaxation that follows a capture are VASP's. So are r²SCAN's own gap and band edges above, and the energy by which the perfect crystal traps a carrier, which therefore compares only roughly with the energies here.", "The level (+1/−1) takes more than one electron at once (negative U), and there the charge 0 lies 0.15 eV higher.", "At a charge of −1, it has 3 O at 1.87 to 2.01 Å, where Zn had 3 O at 1.99 to 2.22 Å and 1 Zn at 2.33 Å (of which 1 Zn is now 2.64 Å away), and lies 0.4 Å off the site. At a charge of +1, it has 3 O at 1.87 to 1.97 Å, where Zn had 3 O at 1.99 to 2.22 Å and 1 Zn at 2.33 Å (of which 1 Zn is now 4.31 Å away), and lies 0.4 Å off the site, and one Zn atom has moved 2.0 Å away from the defect's site.", "These energies put the crystal 92 meV per atom above its competing phases of other formulas, so it is taken as level with them, which narrows the chemical potentials' range or fixes them.", "At a charge of 0 the defect can capture an electron from the conduction-band bottom, which frees 1.08 eV. The energy that the atoms then give to phonons is uncertain, since before they move the captured carrier may lie partly in a band, so it isn't given, and nor is what follows from it. Any error in HSE06's gap passes into these energies. This capture is at the level (0/−1), 0.79 eV above the valence-band top and 1.08 eV below the conduction-band bottom. That isn't among the levels above, since the state at a charge of 0 misses being stable by 0.15 eV where it comes nearest. In that state, with one unpaired electron and 47% of the atoms' spin on one W and one Zn, it has 3 O at 1.86 to 1.95 Å, where Zn had 3 O at 1.99 to 2.22 Å and 1 Zn at 2.33 Å (of which 1 Zn is now 3.36 Å away), and lies 0.5 Å off the site, and one Zn atom has moved 1.6 Å off its site. The electron is taken from its band's edge, though by this method it first traps itself in this crystal, by 0.22 eV, which would lower the zero-phonon line by as much.", "At a charge of −1 at least one starting structure didn't settle, or rearranged the whole cell, and is left out.", "O₂ is taken as no richer than at 1000 K and 1 bar, and all else is at 0 K. With the Fermi level less than 0.10 eV above the valence-band top, or less than 0.10 eV below the conduction-band bottom, its energy is below zero, so it would form until it had pushed the Fermi level back. No growth is in equilibrium with so unstable a crystal. Its own atoms' chemical potentials are on average 0.09 eV higher than those that are used, and one element's may be many times that, which would shift the formation energies, but not the levels."]}, "run_times": {"this_property": ["Our DFT code, r²SCAN single point (14 atoms, 60 k-points): 7 s on 4 vCPUs (AMD EPYC).", "Our DFT code, HSE06 single point with band energies (14 atoms, 90 k-points, bands at 4 k-points): 2.4 min on 16 vCPUs (AMD EPYC).", "Our DFT code, r²SCAN single point with band energies (14 atoms, 96 k-points, bands at 4 k-points): 11 s on 4 vCPUs (AMD EPYC).", "Our DFT code, r²SCAN DFPT Γ-point phonons, permittivity and Born charges with their ground state (14 atoms, 144 k-points, further k-points of its own for the field's response): 2.7 min on 16 vCPUs (AMD EPYC).", "pydefect, finite-size charge corrections, 11 runs: 2 to 3 s each on 4 vCPUs (AMD EPYC), summing to 25 s.", "Our DFT code, r²SCAN single point, 4 runs (70 atoms, 1 k-point): from 18 s (charged cell) to 48 s (spin-polarised) on 4 vCPUs (Intel Xeon), summing to 1.8 min.", "Its runs, timed or not, include those on the perfect crystal, and any on an element, but not those behind its hull of competing phases."]}}